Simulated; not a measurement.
{"formula": "TiPd2Au6", "space_group": "C2/m", "property": "relaxed structure and formation energy", "method": {"name": "r²SCAN", "program": "our DFT code", "known_error": "On alloys and other crystals with few anions or none in our tests, it missed measured formation enthalpies by 0.05 eV per atom and volumes by 1.5% on average. Its competing phases and elements may have used any of our builds. Put on one zero, their energies agreed within 0.13 meV per atom in nine of ten, but about one magnetic run in fifty ended in another state."}, "notes": ["A learned potential took the relaxation's first steps, and DFT finished it. No distortion of lower symmetry was looked for, except any that an order of spins or orbitals brings, so the crystal may be unstable against one.", "The values with spin–orbit coupling rest on a further run, with no atom moved. All the others leave it out. In our tests on six compounds, our DFT code and VASP differed by 0.01 eV per atom on average in the coupling's effect on the formation energy.", "The hull is built from a list of measured and predicted phases of these elements, in the same method. Most of those were relaxed by a learned potential and then loosely by DFT, which in a few left the potential's cell as it was.", "In our tests the cohesive energies of 22 transition metals missed by 0.4 eV per atom on average, and a compound carries its elements' errors in proportion.", "The states at the Fermi level are averaged over about 0.1 eV.", "A label such as Au1 counts that element's sites, in the structure's order.", "The formation energy is relative to ω-Ti (lower in r²SCAN than its usual form), fcc Pd (ferromagnetic in r²SCAN, unlike the real metal; the moments lower that metal by about 10 meV per Pd atom) and fcc Au.", "Our list of phases has no other structure of this formula, so none was compared."], "structure": {"cell": {"a": 12.395, "b": 3.923, "c": 6.504, "beta": 108.63}, "sites": [["Ti", "2a", 0, 0, 0], ["Pd", "4i", 0.4496, 0, 0.6818], ["Au", "4i", 0.1084, 0, 0.6711], ["Au", "4i", 0.219, 0, 0.334], ["Au", "4i", 0.3387, 0, 0.9941]], "relaxed_in": "r²SCAN", "before_relaxation": {"source": "a calculated one from the Alexandria database", "space_group": "C2/m", "cell": {"a": 12.528, "b": 3.952, "c": 6.554, "beta": 108.47}, "sites": [["Ti", "2a", 0, 0, 0], ["Pd", "4i", 0.4496, 0, 0.6816], ["Au", "4i", 0.1086, 0, 0.6698], ["Au", "4i", 0.219, 0, 0.3332], ["Au", "4i", 0.339, 0, 0.9955]]}}, "values": {"formation_energy_eV_per_atom": -0.255, "energy_above_hull_meV_per_atom": 9, "cohesive_energy_eV_per_atom": 3.97, "band_gap_eV": 0.0, "states_at_fermi_level_per_eV_per_atom": 0.42, "unenhanced_sommerfeld_coefficient_mJ_per_K2_per_mol_of_atoms": 1.0, "density_g_per_cm3": 15.98, "volume_Å3_per_atom": 16.65, "magnetic_order": "none", "formation_energy_with_spin_orbit_eV_per_atom": -0.268, "band_gap_with_spin_orbit_eV": 0.0, "states_at_fermi_level_with_spin_orbit_per_eV_per_atom": 0.44, "dimensions_of_bonding": 3, "is_polar": false, "nearest_neighbours_Å": {"Ti–Pd": 2.77, "Pd–Au": 2.79, "Ti–Au": 2.79, "Au–Au": 2.82}, "neighbours": {"Ti": "4 Pd at 2.77 Å and 8 Au (4 at 2.79, 2 at 2.87 and 2 at 2.88 Å) [cuboctahedron]", "Pd": "2 Ti at 2.77 Å, 9 Au at 2.79 to 3.03 Å and 1 Pd at 3.01 Å [cuboctahedron]", "Au1": "4 Pd (2 at 2.80 and 2 at 2.93 Å), 7 Au at 2.85 to 2.95 Å and 1 Ti at 2.87 Å [cuboctahedron]", "Au2": "8 Au at 2.82 to 3.03 Å, 3 Pd (2 at 2.84 and 1 at 3.03 Å) and 1 Ti at 2.88 Å [cuboctahedron]", "Au3": "2 Ti at 2.79 Å, 2 Pd at 2.79 Å and 8 Au at 2.82 to 3.03 Å [cuboctahedron]"}, "shortest_distances_of_other_pairs_Å": {"Ti–Ti": 3.92}, "lowest_mixture_of_other_formulas": [{"formula": "TiPd2Au4", "space_group": "C2/m", "share_of_atoms": 0.778, "formation_energy_eV_per_atom": -0.34, "structure_is_by_analogy": true}, {"formula": "Au", "share_of_atoms": 0.222}], "energy_above_that_mixture_meV_per_atom": 9}, "notes_on_the_results": {"notes": ["No lower state came from starting with parallel or opposed spins. The first, coarse run had moments, which died in the relaxation."]}, "run_times": {"relaxation_and_ground_state": ["The learned potential PET-MAD, first guess at the structure, which DFT may not use (9 atoms): 14 s on 4 vCPUs (AMD EPYC).", "Our DFT code, r²SCAN single point, 6 runs (9 atoms): from 12 s (225 k-points, light settings) to 15 s (288 k-points, light settings) on 4 vCPUs (AMD EPYC), summing to 85 s.", "Our DFT code, r²SCAN single point, 8 runs: from 8 s (9 atoms, 225 k-points, spin-polarised, light settings) to 37 s (18 atoms, 144 k-points, spin-polarised, light settings) on 16 vCPUs, summing to 2.5 min.", "Our DFT code, r²SCAN relaxation, 3 runs (9 atoms): from 20 s (640 k-points, 4 steps) to 27 s (270 k-points, spin-polarised, 6 steps) on 16 vCPUs (AMD EPYC), summing to 68 s.", "Our DFT code, r²SCAN single point with band energies (9 atoms, 300 k-points, bands at 424 k-points): 18 s on 16 vCPUs (AMD EPYC).", "Our DFT code, r²SCAN single point with density of states (9 atoms, 135 k-points, 1,080-point k-mesh for the density of states): 12 s on 16 vCPUs (AMD EPYC).", "Our DFT code, r²SCAN+SOC single point with density of states (9 atoms, 135 k-points, 1,080-point k-mesh for the density of states): 46 s on 16 vCPUs (AMD EPYC).", "Together these used 85 vCPU-minutes."]}}